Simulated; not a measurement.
{"formula": "Na2CaPbCl6", "space_group": "R3", "property": "relaxed structure and formation energy", "method": {"name": "r²SCAN+rVV10", "program": "dft"}, "notes": ["A learned potential took the relaxation's first steps, and DFT finished it. No distortion of lower symmetry was looked for, except any that an order of spins or orbitals brings, so the crystal may be unstable against one.", "The values with spin–orbit coupling rest on a further run, with no atom moved. All the others leave it out. In our tests on four compounds of Pb, formation energies lay 0.12 eV per atom below measured enthalpies on average without the coupling, and 0.03 below with it.", "The hull is built from a list of measured and predicted phases of these elements, in the same method. Most of those were relaxed by a learned potential and then loosely by DFT, which in a few left the potential's cell as it was.", "Without spin–orbit coupling, which lowers free atoms of Tl, Pb, Bi and Po, the cohesive energy is too high.", "A label such as Na1 counts that element's sites, in the structure's order.", "The formation energy is relative to bcc Na, fcc Ca, fcc Pb and Cl₂ molecules.", "Our list of phases has no other structure of this formula, so none was compared.", "Without spin–orbit coupling, the gap in r²SCAN+rVV10 of a halide of Tl or Pb is typically about 10% too narrow.", "With spin–orbit coupling a gap in r²SCAN+rVV10 is usually too narrow, so it needn't be nearer the real one than the gap without."], "structure": {"cell": {"a": 7.03, "c": 18.777}, "sites": [["Na", "3a", 0, 0, 0], ["Na", "3a", 0, 0, 0.4954], ["Ca", "3a", 0, 0, 0.6953], ["Pb", "3a", 0, 0, 0.2001], ["Cl", "9b", 0.0195, 0.3053, 0.5986], ["Cl", "9b", 0.0245, 0.6704, 0.7631]], "relaxed_in": "r²SCAN+rVV10", "before_relaxation": {"source": "a calculated one from the Alexandria database", "space_group": "R3", "cell": {"a": 7.155, "c": 19.234}, "sites": [["Na", "3a", 0, 0, 0], ["Na", "3a", 0, 0, 0.4966], ["Ca", "3a", 0, 0, 0.6965], ["Pb", "3a", 0, 0, 0.1998], ["Cl", "9b", 0.0083, 0.2994, 0.6019], ["Cl", "9b", 0.0283, 0.6774, 0.7654]]}}, "values": {"formation_energy_eV_per_atom": -2.109, "energy_above_hull_meV_per_atom": 32, "cohesive_energy_eV_per_atom": 3.65, "band_gap_eV": 4.73, "gap_is_direct": true, "least_direct_gap_eV": 4.73, "density_g_per_cm3": 3.14, "volume_Å3_per_atom": 26.79, "magnetic_order": "none", "formation_energy_with_spin_orbit_eV_per_atom": -2.077, "band_gap_with_spin_orbit_eV": 4.01, "least_direct_gap_with_spin_orbit_eV": 4.01, "dimensions_of_bonding": 3, "is_polar": true, "nearest_neighbours_Å": {"Na–Cl": 2.71, "Ca–Cl": 2.72, "Pb–Cl": 2.86}, "neighbours": {"Na1": "6 Cl (3 at 2.71 and 3 at 2.84 Å) [NaCl₆ octahedron, angles 84 to 100°]", "Na2": "6 Cl (3 at 2.74 and 3 at 2.84 Å) [NaCl₆ octahedron, angles 79 to 101°]", "Ca": "6 Cl (3 at 2.72 and 3 at 2.76 Å) [CaCl₆ octahedron, angles 81 to 100°]", "Pb": "6 Cl (3 at 2.86 and 3 at 2.92 Å) [PbCl₆ octahedron, angles 81 to 103°]", "Cl1": "2 Na at 2.71 and 2.84 Å, 1 Ca at 2.76 Å and 1 Pb at 2.86 Å", "Cl2": "1 Ca at 2.72 Å, 2 Na at 2.74 and 2.84 Å and 1 Pb at 2.92 Å"}, "shortest_distances_of_other_pairs_Å": {"Na–Ca": 3.75, "Na–Pb": 3.76}, "lowest_mixture_of_other_formulas": [{"formula": "NaCl", "space_group": "Fm-3m", "share_of_atoms": 0.4, "formation_energy_eV_per_atom": -2.147, "structure_is_from": "the Materials Project"}, {"formula": "PbCl2", "space_group": "Pnma", "share_of_atoms": 0.3, "formation_energy_eV_per_atom": -1.464, "structure_is_from": "the Materials Project"}, {"formula": "CaCl2", "space_group": "Pbca", "share_of_atoms": 0.3, "formation_energy_eV_per_atom": -2.808, "structure_is_by_analogy": true}], "energy_above_that_mixture_meV_per_atom": 32}, "notes_on_the_results": {"notes": ["Through its 6 Cl, Na1 shares a face with 1 Pb, edges with 3 Ca, and corners with 6 Na (Na–Cl–Na 131 to 138°) and 3 Pb. Through its 6 Cl, Na2 shares a face with 1 Ca, edges with 3 Pb, and corners with 6 Na (Na–Cl–Na 131 to 138°) and 3 Ca. Through its 6 Cl, Ca shares a face with 1 Na, edges with 3 Na, and corners with 3 Na and 6 Pb. Through its 6 Cl, Pb shares a face with 1 Na, edges with 3 Na, and corners with 3 Na and 6 Ca.", "The CaCl₂ in the mixture lies 10 meV per atom below a measured form, which is in space group Pnnm (COD 1011280).", "No moments survive from a start with parallel spins.", "The band gap is direct, at the zone-boundary point k = (0, 0, 1.5). Here k is in the reciprocal axes of the conventional cell."], "on_the_method": {"known_error": "On compounds with a large volume per atom in our tests, it missed measured formation enthalpies by 0.06 eV per atom and volumes by 1.7% on average. Its competing phases and elements may have used any of our builds. Put on one zero, their energies agreed within 0.13 meV per atom in nine of ten, but about one magnetic run in fifty ended in another state."}}, "run_times": {"relaxation_and_ground_state": ["The learned potential PET-MAD, first guess at the structure, which DFT may not use (10 atoms): 10 s on 4 vCPUs (Intel Xeon).", "r²SCAN+rVV10 single point, 3 runs (10 atoms): from 9 s (3×3×3 k-mesh) to 32 s (162 k-points) on 4 vCPUs (Intel Xeon), summing to 60 s.", "r²SCAN+rVV10 relaxation (10 atoms, 50 k-points, 5 steps): 11 s on 16 vCPUs (Intel Xeon).", "r²SCAN+rVV10 single point with band energies, 2 runs (10 atoms, 50 k-points): 12 s (bands at 3 k-points) and 25 s (bands at 40 k-points) on 4 vCPUs (Intel Xeon).", "r²SCAN+rVV10+SOC single point with band energies, 2 runs (10 atoms, 3×3×3 k-mesh): 6 s (bands at 8 k-points) and 6 s (with a search for the band edges over many further k-points) on 16 vCPUs (AMD EPYC).", "Together these used 13 vCPU-minutes."]}}